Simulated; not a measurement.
{"material": "amorphous SiO₂/largely crystalline HfO₂ with an oxide layer of 50% Pr and 50% Zr", "family": "dipole layers between amorphous silica and largely crystalline hafnia", "design": {"dopant": "Zr", "codopant": "Pr", "share": 50}, "added_cations_1e14_per_cm2": {"Pr": 3.63, "Zr": 3.63}, "method": "Learned potentials made this structure. NEP89 quenched the two films, and PET-MAD relaxed them, and then, with every mass set to 25 u, melted the middle of the stack at 5000 K, held it at 3200 K for 4.5 ps, cooled it to 1400 K in 9 ps and then to 100 K, and relaxed it. r²SCAN in our DFT code at 500 eV (PAW, Γ point, dipole correction) then relaxed it for up to 12 steps, towards 0.12 eV/Å. Atoms tagged 0 stayed where the potentials put them, and those tagged 2 moved as one body. The undoped stacks' and crystalline oxides' values were calculated beforehand in our DFT code, with the same PAW files. A threshold shift is the vacuum step of a blank, which is the same stack with a layer of HfO₂, less this stack's. The learned potential is poor for open 4f shells, so it melted La in place of Pr, and only the DFT relaxation tells the two apart. There Pr is trivalent, with its 4f electrons held in the core, so their levels are left out of the gap.", "check_against_measurements": "This method missed its check: for six elements, differences between mean shifts were 0.32 V off, where 0.25 was allowed and predicting no change gives 0.44. That supports a large change's direction, and not its size. The other quantities are unchecked. No measured shift was compared for Pr. No measured shift was compared for Zr.", "limits": "There is no silicon channel, gate metal or fixed charge, and the layer was put at the interface by hand. The potentials have no explicit long-range electrostatics. PET-MAD's energies favour large dipoles more than r²SCAN's do, so it probably exaggerates differences between layers. The slab's free faces can set its gap. The melt's height is fixed by an assumed volume for each oxide, which the added thickness mostly repeats.", "note": "This is one small glass. Its step scatters from glass to glass by 0.6 to 1.2 V, depending on the layer, so only the mean of many is a prediction. A state's shares are as our DFT code divides it among the atoms, and another division would give other shares.", "caution": "Some of these results are doubtful; see the notes after them.", "zero_of_the_shifts": "The blank only adds HfO₂ to HfO₂, which should shift nothing, yet its vacuum step lies 0.26 ± 0.05 V from that of the stack with no layer, for an unknown cause. So the zero of these shifts is unsure by about that much, and those from the blank were mostly more negative than the measured ones.", "threshold_shift_of_all_cells_V": {"mean": -0.477, "standard_error": 0.066, "cells": 127, "mean_from_the_stack_with_no_layer": -0.214}, "r2SCAN": {"vacuum_step_hafnia_less_silica_eV": -1.515, "slab_gap_eV": 4.389, "highest_filled_state_shares": {"Si": 0.0, "O": 0.95, "Hf": 0.04, "Pr": 0.0, "Zr": 0.0}, "lowest_empty_state_shares": {"Si": 0.0, "O": 0.4, "Hf": 0.6, "Pr": 0.0, "Zr": 0.0}, "threshold_shift_V": 0.142, "largest_force_left_eV_per_angstrom": 0.096, "dopants": {"Pr": {"effective_coordination_number": 6.2, "oxygen_bond_angstrom": 2.429, "share_of_its_oxygens_on_Si": 0.27, "share_of_its_oxygens_on_Hf": 0.73}, "Zr": {"effective_coordination_number": 5.12, "oxygen_bond_angstrom": 2.078, "share_of_its_oxygens_on_Si": 0.32, "share_of_its_oxygens_on_Hf": 0.53}}, "Si_O_Si_bridges": 43, "oxygens_on_one_Si": 10, "O_O_bonds": 0}, "structure_from_the_learned_potentials": {"cell_angstrom": [10.5, 10.5, 29.0], "elements": "Si Si Si O Si O Si O O O O Si Si Si Si O O Si O Si Si O O Si O Si O O Si O O Si O Si O Si Si O Si Si Si O O O O O O O O Si O O O O Si O O O O O O O O O O O O O O O O O O Hf Hf O O O O O O O O O Hf O O O O O O O O Hf O O O Hf O Hf O O Hf O Hf Hf Hf O O O Hf O O Hf Hf O O Hf O O Hf Hf O O O Hf Hf O O Hf Hf O Hf O O O O Hf Hf O O Hf O O Pr Zr O O Pr Zr O O Pr O Zr Pr O O O O Zr O O O O O", "tags": "1011110001110111010111011010011010000100011100000101010010010000010101112111121121112221222121112212112211222222221122221121211112112121121212211111111111111111111111", "positions_angstrom": [[2.121, 0.531, 11.226], [4.583, 10.281, 6.051], [4.462, 6.923, 10.612], [3.622, 3.43, 11.204], [8.753, 8.098, 11.906], [8.494, 4.05, 9.977], [7.96, 3.932, 8.437], [3.571, 0.845, 5.293], [2.392, 4.998, 7.555], [2.938, 2.2, 15.696], [5.728, 6.953, 9.569], [6.528, 6.479, 12.625], [2.43, 1.911, 5.81], [3.102, 8.653, 12.721], [4.962, 2.782, 10.46], [2.993, 0.769, 9.855], [4.439, 0.126, 7.654], [2.181, 3.544, 15.22], [9.932, 1.533, 7.31], [7.566, 3.986, 11.293], [9.922, 10.401, 10.511], [4.084, 8.285, 11.438], [4.771, 2.489, 8.832], [3.252, 2.885, 12.69], [5.094, 6.104, 11.925], [3.667, 1.329, 8.456], [3.21, 6.408, 9.687], [2.744, 3.464, 5.382], [8.448, 7.494, 6.608], [6.983, 0.177, 14.143], [2.647, 1.417, 12.472], [3.612, 7.319, 6.338], [0.579, 0.932, 10.946], [7.721, 10.218, 5.87], [0.664, 5.128, 5.69], [2.115, 6.365, 8.387], [6.062, 6.389, 8.077], [6.091, 3.913, 10.612], [2.249, 4.91, 5.93], [8.604, 1.15, 8.163], [9.87, 1.815, 5.706], [0.713, 3.807, 15.844], [9.166, 7.307, 10.53], [7.604, 5.295, 12.255], [9.361, 3.34, 5.368], [0.924, 1.578, 5.241], [7.606, 2.42, 7.978], [9.434, 7.773, 7.886], [8.337, 8.736, 5.568], [10.126, 7.715, 9.307], [4.711, 6.505, 7.217], [5.435, 1.531, 11.384], [7.852, 10.403, 7.482], [9.089, 9.686, 11.702], [9.651, 4.77, 6.112], [9.295, 4.494, 7.685], [0.735, 6.554, 9.166], [6.132, 10.405, 5.524], [3.072, 6.178, 5.282], [1.63, 0.1, 16.524], [4.128, 8.732, 5.752], [7.008, 7.414, 7.302], [8.808, 6.131, 5.778], [6.715, 4.896, 8.066], [2.352, 7.602, 7.348], [8.823, 1.503, 16.031], [8.712, 0.802, 5.126], [3.299, 4.665, 15.617], [2.51, 1.845, 7.437], [8.873, 0.809, 9.692], [7.155, 7.875, 12.077], [7.892, 2.708, 12.219], [8.628, 1.653, 23.8], [3.164, 7.067, 19.745], [8.548, 10.36, 19.674], [7.168, 4.99, 19.757], [4.218, 5.11, 20.083], [8.597, 3.404, 21.846], [4.574, 2.825, 13.665], [8.705, 8.518, 15.838], [0.943, 8.639, 23.874], [1.71, 6.378, 18.696], [7.292, 1.734, 19.714], [6.806, 3.243, 17.513], [4.752, 5.141, 22.33], [8.631, 8.645, 23.81], [8.595, 10.392, 21.854], [9.423, 3.695, 17.901], [5.872, 3.394, 22.034], [3.382, 1.645, 23.812], [8.6, 6.903, 21.844], [4.575, 1.654, 20.155], [0.627, 6.897, 22.044], [3.116, 3.248, 19.673], [4.436, 10.355, 18.17], [1.617, 3.805, 18.546], [3.383, 8.636, 23.8], [7.341, 6.894, 23.426], [7.069, 6.834, 18.009], [10.008, 5.149, 22.331], [9.736, 10.296, 18.109], [1.056, 6.518, 16.092], [7.336, 3.399, 23.426], [3.348, 6.874, 21.852], [8.548, 6.898, 19.69], [3.225, 10.369, 19.803], [10.008, 8.644, 22.343], [3.342, 10.398, 21.855], [3.343, 3.385, 21.846], [3.381, 5.132, 23.806], [10.008, 1.646, 22.338], [0.941, 1.647, 23.868], [0.938, 5.147, 23.864], [7.339, 10.396, 23.434], [5.828, 8.627, 18.376], [2.071, 8.828, 19.483], [0.62, 3.396, 22.048], [2.092, 10.392, 23.444], [6.192, 8.642, 23.858], [0.621, 10.394, 22.06], [8.545, 3.42, 19.77], [7.512, 6.901, 15.962], [6.187, 5.145, 23.855], [2.109, 1.45, 19.442], [8.628, 5.153, 23.797], [0.466, 5.241, 17.602], [5.774, 1.563, 18.402], [4.57, 8.669, 20.202], [5.292, 1.3, 16.296], [2.091, 6.888, 23.437], [5.684, 5.174, 18.435], [9.725, 5.138, 20.233], [4.751, 1.646, 22.336], [9.715, 8.592, 20.223], [6.189, 1.652, 23.859], [9.766, 1.701, 20.16], [6.081, 8.58, 16.301], [4.759, 8.64, 22.333], [8.26, 3.411, 16.132], [5.867, 10.395, 22.05], [9.638, 6.719, 18.032], [2.092, 3.392, 23.435], [5.873, 6.891, 22.035], [6.777, 3.128, 14.779], [0.48, 1.727, 17.696], [7.678, 10.231, 15.938], [6.36, 6.673, 14.232], [4.553, 6.926, 18.268], [0.428, 6.068, 14.022], [6.423, 1.771, 13.159], [2.477, 7.314, 13.424], [7.269, 8.644, 19.765], [0.733, 8.53, 17.486], [8.766, 5.332, 15.576], [4.985, 3.307, 15.824], [4.025, 6.977, 15.388], [0.133, 9.236, 9.609], [3.144, 8.592, 16.591], [4.466, 3.348, 18.114], [5.736, 5.281, 16.377], [3.496, 10.419, 15.931], [3.754, 9.475, 14.017], [7.04, 10.422, 17.973], [9.564, 7.494, 13.142], [2.093, 3.716, 13.548], [2.025, 9.562, 11.902]]}, "structure_after_r2SCAN": {"cell_angstrom": [10.5, 10.5, 29.0], "elements": "Si Si Si O Si O Si O O O O Si Si Si Si O O Si O Si Si O O Si O Si O O Si O O Si O Si O Si Si O Si Si Si O O O O O O O O Si O O O O Si O O O O O O O O O O O O O O O O O O Hf Hf O O O O O O O O O Hf O O O O O O O O Hf O O O Hf O Hf O O Hf O Hf Hf Hf O O O Hf O O Hf Hf O O Hf O O Hf Hf O O O Hf Hf O O Hf Hf O Hf O O O O Hf Hf O O Hf O O Pr Zr O O Pr Zr O O Pr O Zr Pr O O O O Zr O O O O O", "tags": "1011110001110111010111011010011010000100011100000101010010010000010101112111121121112221222121112212112211222222221122221121211112112121121212211111111111111111111111", "positions_angstrom": [[2.084, 0.464, 11.144], [4.583, 10.281, 6.051], [4.469, 6.898, 10.575], [3.544, 3.386, 11.043], [8.723, 8.097, 11.867], [8.486, 4.029, 9.974], [7.96, 3.932, 8.437], [3.571, 0.845, 5.293], [2.392, 4.998, 7.555], [2.758, 2.172, 15.429], [5.747, 6.927, 9.567], [6.535, 6.458, 12.562], [2.43, 1.911, 5.81], [3.076, 8.597, 12.559], [4.952, 2.769, 10.427], [2.961, 0.716, 9.796], [4.439, 0.126, 7.654], [2.011, 3.504, 14.939], [9.932, 1.533, 7.31], [7.547, 3.95, 11.279], [9.894, 10.406, 10.501], [4.113, 8.298, 11.318], [4.771, 2.489, 8.832], [3.159, 2.831, 12.508], [5.071, 6.093, 11.907], [3.667, 1.329, 8.456], [3.213, 6.369, 9.674], [2.744, 3.464, 5.382], [8.448, 7.494, 6.608], [7.025, 0.11, 14.017], [2.657, 1.317, 12.385], [3.612, 7.319, 6.338], [0.555, 0.934, 10.928], [7.721, 10.218, 5.87], [0.664, 5.128, 5.69], [2.115, 6.365, 8.387], [6.062, 6.389, 8.077], [6.061, 3.907, 10.628], [2.249, 4.91, 5.93], [8.604, 1.15, 8.163], [9.87, 1.815, 5.706], [0.538, 3.765, 15.513], [9.142, 7.313, 10.49], [7.611, 5.281, 12.197], [9.361, 3.34, 5.368], [0.924, 1.578, 5.241], [7.606, 2.42, 7.978], [9.434, 7.773, 7.886], [8.337, 8.736, 5.568], [10.126, 7.732, 9.298], [4.711, 6.505, 7.217], [5.407, 1.483, 11.292], [7.852, 10.403, 7.482], [9.074, 9.681, 11.686], [9.651, 4.77, 6.112], [9.295, 4.494, 7.685], [0.746, 6.576, 9.185], [6.132, 10.405, 5.524], [3.072, 6.178, 5.282], [1.495, 0.04, 16.269], [4.128, 8.732, 5.752], [7.008, 7.414, 7.302], [8.808, 6.131, 5.778], [6.715, 4.896, 8.066], [2.352, 7.602, 7.348], [8.814, 1.558, 15.739], [8.712, 0.802, 5.126], [3.11, 4.658, 15.288], [2.51, 1.845, 7.437], [8.846, 0.818, 9.694], [7.125, 7.866, 12.008], [7.867, 2.664, 12.19], [8.417, 1.575, 23.402], [2.946, 7.003, 19.346], [8.36, 10.292, 19.296], [6.949, 4.939, 19.534], [3.988, 5.046, 19.714], [8.386, 3.325, 21.448], [4.481, 2.838, 13.458], [8.778, 8.51, 15.588], [0.732, 8.561, 23.476], [1.424, 6.368, 18.364], [7.072, 1.584, 19.505], [6.816, 3.182, 17.478], [4.541, 5.063, 21.932], [8.42, 8.567, 23.412], [8.384, 10.314, 21.456], [9.317, 3.646, 17.6], [5.661, 3.316, 21.636], [3.171, 1.567, 23.414], [8.389, 6.825, 21.447], [4.363, 1.574, 19.795], [0.416, 6.819, 21.647], [2.92, 3.175, 19.292], [4.278, 10.286, 17.828], [1.489, 3.774, 18.13], [3.172, 8.558, 23.402], [7.13, 6.816, 23.029], [6.864, 6.72, 17.772], [9.797, 5.071, 21.934], [9.442, 10.224, 17.617], [0.882, 6.478, 15.766], [7.125, 3.32, 23.028], [3.137, 6.796, 21.454], [8.36, 6.815, 19.33], [3.012, 10.3, 19.417], [9.797, 8.566, 21.945], [3.131, 10.32, 21.458], [3.132, 3.307, 21.449], [3.17, 5.054, 23.408], [9.797, 1.568, 21.941], [0.73, 1.569, 23.471], [0.727, 5.069, 23.466], [7.128, 10.318, 23.036], [5.648, 8.55, 18.044], [1.865, 8.772, 19.102], [0.409, 3.318, 21.65], [1.881, 10.314, 23.046], [5.981, 8.564, 23.46], [0.41, 10.316, 21.662], [8.26, 3.33, 19.357], [7.646, 6.91, 15.836], [5.976, 5.067, 23.458], [1.909, 1.394, 19.089], [8.417, 5.075, 23.399], [0.258, 5.196, 17.231], [5.611, 1.503, 18.119], [4.35, 8.586, 19.823], [5.122, 1.282, 16.023], [1.88, 6.81, 23.039], [5.504, 5.092, 18.166], [9.518, 5.08, 19.824], [4.54, 1.568, 21.938], [9.531, 8.519, 19.811], [5.978, 1.573, 23.461], [9.574, 1.615, 19.72], [6.105, 8.466, 16.056], [4.548, 8.562, 21.936], [8.116, 3.4, 15.888], [5.656, 10.317, 21.652], [9.333, 6.683, 17.548], [1.881, 3.314, 23.037], [5.662, 6.813, 21.638], [6.616, 3.051, 14.624], [0.292, 1.692, 17.377], [7.802, 10.221, 15.801], [6.39, 6.62, 14.159], [4.35, 6.834, 17.882], [0.475, 5.95, 13.675], [6.381, 1.674, 13.067], [2.483, 7.218, 13.206], [7.07, 8.585, 19.431], [0.58, 8.459, 17.092], [8.712, 5.236, 15.32], [4.76, 3.257, 15.546], [4.081, 6.897, 15.152], [0.113, 9.258, 9.584], [3.04, 8.521, 16.302], [4.322, 3.26, 17.788], [5.576, 5.088, 16.138], [3.362, 10.364, 15.693], [3.725, 9.423, 13.824], [6.863, 10.382, 17.677], [9.527, 7.462, 13.084], [1.935, 3.651, 13.263], [1.965, 9.472, 11.756]]}, "notes_on_the_results": {"known_limit": "Where our DFT code holds a lanthanide's 4f shell in the core, it uses pslibrary's PAW files with an added f projector. That projector was set by agreement with VASP, so a repeat in VASP isn't wholly independent. "}, "run_times": ["melt and quench of 2 cells with the learned potential PET-MAD, 64 runs (166 atoms): 2,256 to 5,454 s each on 4 vCPUs (AMD EPYC, Intel Xeon).", "r²SCAN relaxation in our DFT code, 128 runs (166 atoms): 138 to 1,035 s each on 16 vCPUs (AMD EPYC, Intel Xeon).", "HSE06 single point in our DFT code, 4 runs (166 atoms): 427 to 1,024 s each on 16 vCPUs (AMD EPYC, Intel Xeon)."]}